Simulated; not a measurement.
{"formula": "NbN", "space_group": "Fm-3m", "property": "relaxed structure and ground state", "method": {"name": "r²SCAN", "program": "dft", "in_general": "The crystal is relaxed with density functional theory in a plane-wave PAW code, using r²SCAN, a meta-GGA functional, with spin. DFT starts from a learned potential's guess (PET-MAD or PET-OMat) where that lies near the starting structure, and from the starting structure too where the guess goes far. A few collinear magnetic orders are tried wherever a moment survives, and the relaxation keeps the starting symmetry unless such an order lowers it. All this is at 0 K, for perfectly ordered crystals, without zero-point energy, spin–orbit coupling, a Hubbard U or long-range dispersion forces."}, "values": {"volume_Å3_per_atom": 10.73, "density_g_per_cm3": 8.27, "formation_energy_eV_per_atom": -1.107, "cohesive_energy_eV_per_atom": 6.72, "band_gap_eV": 0.0, "magnetic_order": "none"}, "structure": {"cell": {"a": 4.411}, "sites": [["Nb", "4a", 0, 0, 0], ["N", "4b", 0.5, 0.5, 0.5]], "relaxed_in": "r²SCAN", "starting_structure": "a measured one from the Crystallography Open Database", "before_relaxation": {"space_group": "Fm-3m", "cell": {"a": 4.382}, "sites": [["Nb", "4a", 0, 0, 0], ["N", "4b", 0.5, 0.5, 0.5]]}}, "measured": ["Measured at an unlisted temperature: a = 4.382 Å (Yen et al., Journal of Applied Physics 38, 2268, 1967; COD 1539407). The relaxed volume is 2.0% larger."], "notes_on_the_results": {"notes": ["Relaxed NbN: space group Fm-3m, 2 atoms in the primitive cell, 10.73 Å³ per atom, 8.27 g/cm³", "Neighbours: Nb has 6 N at 2.21 Å and 12 Nb at 3.12 Å [NbN₆ octahedron]. N has 6 Nb at 2.21 Å.", "Formation energy: −1.107 eV per atom, from bcc Nb (space group Im-3m) and N₂ molecules.", "Cohesive energy: 6.72 eV per atom, from free atoms. The elements' own are Nb 6.43, N 4.79. The calculated values leave out spin–orbit coupling.", "Magnetism: no moments. No lower state came from starting with parallel spins. The first, coarse run had moments, which died in the relaxation.", "Band gap (r²SCAN): none, so it is a metal. The density of states at the Fermi level, averaged over about 0.1 eV, is 0.43 per eV per atom."]}, "run_times": {"this_calculation": ["r²SCAN single point, 4 runs (2 atoms): from 2 s (14×14×14 k-mesh, light settings) to 5 s (432 k-points, spin-polarised) on 4 vCPUs, summing to 14 s.", "r²SCAN relaxation, 3 runs (2 atoms, 4 steps): from 8 s (21×21×21 k-mesh) to 12 s (16×16×16 k-mesh, spin-polarised) on 4 vCPUs (AMD EPYC), summing to 30 s.", "r²SCAN single point with band energies (2 atoms, 2,000 k-points, bands at 298 k-points): 2 s on 4 vCPUs (AMD EPYC).", "Together these used 3.1 vCPU-minutes."]}}